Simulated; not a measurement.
{"formula": "NaOH", "space_group": "Cmcm", "property": "Seebeck coefficient against doping and temperature", "of": {"carriers": "electrons"}, "method": {"name": "Boltzmann equation at a constant relaxation time, on r²SCAN's bands with spin–orbit coupling and without rVV10", "program": "The DFT code and BoltzTraP2 26.3.1", "known_error": "In our only tests with gaps over 1 eV in r²SCAN, on three oxides and TiCoSb, whose gaps reach 2.2 eV, it fell short of all 14 measured coefficients, typically by a third."}, "notes": ["BoltzTraP2 interpolated the bands from 347 k-points that symmetry leaves distinct, and misses further points near the edges by about 2 meV.", "Each mass is that of one parabolic band with as many electrons and the same conductivity or Seebeck coefficient.", "The values without an axis are for grains of all orientations side by side.", "While one sign of carrier conducts, the coefficient depends on how the relaxation time changes with energy, and not on its length. The second set of values has scattering in proportion to the density of states, which in doped crystals missed measurements by more, nearly always falling short, and sometimes had the wrong sign.", "The highest power factor is sought among the dopings of 10¹⁷ to 10²¹ per cm³ that give the coefficient the carriers' own sign, and leave the Fermi level within 0.5 eV of the gap.", "Doping only moves the Fermi level in the static crystal's bands, which is crude at 10²¹ per cm³. Phonon drag and polarons are left out, and whether the crystal can be so doped or so heated isn't calculated.", "The remaining notes are on the crystal's structure and ground state.", "A real form can lie above another if it is made at high pressure or temperature. DFT can also misrank two forms, as r²SCAN puts rutile above anatase, and hcp Co above bcc.", "The gap in r²SCAN+rVV10 is typically 20 to 30% too narrow, by our tests."], "caution": "Some of these results are doubtful; see the notes after them.", "values": {"net_doping_per_cm3": [1e+18, 1e+19, 1e+20, 1e+21], "seebeck_coefficient_microvolt_per_K": {"300 K": [-406, -215, -70, null], "600 K": [-496, -301, -126, null], "900 K": [-550, -353, -169, null]}, "seebeck_coefficient_with_scattering_by_density_of_states_microvolt_per_K": {"300 K": [-356, -172, -45, null], "600 K": [-447, -253, -89, null], "900 K": [-500, -304, -125, null]}, "seebeck_coefficient_by_axis_microvolt_per_K": {"a": {"300 K": [-406, -215, -70, null], "600 K": [-496, -301, -126, null], "900 K": [-550, -353, -169, null]}, "b": {"300 K": [-406, -215, -70, null], "600 K": [-496, -301, -126, null], "900 K": [-550, -353, -168, null]}, "c": {"300 K": [-406, -215, -69, null], "600 K": [-496, -300, -126, null], "900 K": [-550, -353, -169, null]}}, "conductivity_over_relaxation_time_1e18_per_ohm_m_s": {"300 K": [0.055, 0.55, 5.2, null], "600 K": [0.053, 0.53, 5.1, null], "900 K": [0.052, 0.52, 5.0, null]}, "conductivity_over_relaxation_time_by_axis_1e18_per_ohm_m_s": {"a": {"300 K": [0.057, 0.56, 5.4, null], "600 K": [0.055, 0.55, 5.3, null], "900 K": [0.054, 0.53, 5.2, null]}, "b": {"300 K": [0.049, 0.49, 4.7, null], "600 K": [0.048, 0.48, 4.6, null], "900 K": [0.046, 0.46, 4.5, null]}, "c": {"300 K": [0.059, 0.58, 5.6, null], "600 K": [0.057, 0.57, 5.5, null], "900 K": [0.055, 0.55, 5.4, null]}}, "fermi_level_above_the_conduction_band_bottom_eV": {"300 K": [-0.06, 0.01, 0.15, null], "600 K": [-0.17, -0.04, 0.13, null], "900 K": [-0.3, -0.12, 0.11, null]}, "conductivity_mass_in_electron_masses": {"300 K": [0.51, 0.52, 0.54, null], "600 K": [0.53, 0.53, 0.55, null], "900 K": [0.54, 0.55, 0.56, null]}, "seebeck_mass_in_electron_masses": {"300 K": [0.51, 0.51, 0.51, null], "600 K": [0.51, 0.51, 0.52, null], "900 K": [0.52, 0.52, 0.52, null]}, "highest_power_factor_over_relaxation_time_1e10_W_per_m_K2_s": {"300 K": 3.0, "600 K": 8.2, "900 K": 15}, "doping_at_that_power_factor_per_cm3": {"300 K": 3e+19, "600 K": 9e+19, "900 K": 2e+20}, "seebeck_coefficient_at_that_power_factor_microvolt_per_K": {"300 K": -129, "600 K": -131, "900 K": -135}, "gap_of_these_bands_eV": 3.79}, "structure": {"cell": {"a": 3.368, "b": 10.839, "c": 3.357}, "sites": [["Na", "4c", 0, 0.1597, 0.25], ["O", "4c", 0, 0.3697, 0.25], ["H", "4c", 0, 0.4585, 0.25]], "relaxed_in": "r²SCAN+rVV10", "starting_structure": "a calculated one from the Materials Project"}, "ground_state": {"method": "r²SCAN+rVV10", "program": "dft", "energy_above_hull_meV_per_atom": 12, "magnetic_order": "none"}, "notes_on_the_results": {"notes": ["The bands have a gap of 3.79 eV, against a gap of 3.79 eV without spin–orbit coupling.", "Within 0.3 eV of their bottom, the conduction bands have minima at Γ (one valley).", "A null Seebeck coefficient at one doping is where the Fermi level would lie over 0.5 eV beyond the gap, which wasn't calculated.", "The remaining notes are on the crystal's structure and ground state.", "The crystal lies 12 meV per atom above another structure of this formula, one from the Materials Project in space group Pbcm."]}, "run_times": {"this_property": ["r²SCAN single point, 2 runs (6 atoms): 5 s (189 k-points) and 6 s (648 k-points) on 4 vCPUs (AMD EPYC).", "r²SCAN single point with band energies, 2 runs (6 atoms, 189 k-points): 4 s (bands at 4 k-points) and 6 s (bands at 168 k-points) on 4 vCPUs (AMD EPYC).", "r²SCAN+SOC single point with band energies, 2 runs (6 atoms, 189 k-points): 8 s (bands at 115 k-points) and 8 s (bands at 222 k-points) on 16 vCPUs (Intel Xeon).", "r²SCAN+SOC single point with band energies (6 atoms, 189 k-points, bands at 42 k-points): 11 s on 4 vCPUs (Intel Xeon).", "BoltzTraP2, band interpolation and Boltzmann transport (6 atoms, 5 bands, 347 irreducible k-points): 9 s on 4 vCPUs (AMD EPYC).", "BoltzTraP2, band interpolation and search for valleys (6 atoms, 5 bands, 347 irreducible k-points): 8 s on 4 vCPUs (AMD EPYC).", "Together these used 7.5 vCPU-minutes."]}}